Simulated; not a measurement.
{"formula": "C3H12Li2N6O7S", "space_group": "C2/c", "property": "relaxed structure and formation energy", "method": {"name": "r²SCAN+rVV10", "program": "dft", "known_error": "On molecular and organic crystals with hydrogen in our tests, none with a Hubbard U, it put 14 formation energies 0.1 eV per atom below their measured enthalpies, and made volumes 5% too small, on average. Its competing phases and elements may have used any of our builds. Put on one zero, their energies agreed within 0.13 meV per atom in nine of ten, but about one magnetic run in fifty ended in another state."}, "notes": ["The hull is built from a list of measured and predicted phases of these elements, in the same method. Most of those were relaxed by a learned potential and then loosely by DFT, which in a few left the potential's cell as it was.", "The formation energy leaves out zero-point energy, which matters with so much hydrogen, and in our tests those of compounds rich in N–H bonds lay 0.06 to 0.19 eV per atom below their measured enthalpies.", "The groups are judged by their atoms' distances, and leave out bonds to metals.", "A label such as C1 counts that element's sites, in the structure's order.", "The formation energy is relative to bcc Li, graphite, O₂ molecules, N₂ molecules, H₂ molecules and orthorhombic S₈.", "Our list of phases has no other structure of this formula, so none was compared.", "The gap in r²SCAN+rVV10 is typically 20 to 30% too narrow, by our tests."], "values": {"formation_energy_eV_per_atom": -0.917, "energy_above_hull_meV_per_atom": 2, "cohesive_energy_eV_per_atom": 4.34, "band_gap_eV": 5.95, "gap_is_direct": true, "least_direct_gap_eV": 5.95, "density_g_per_cm3": 1.74, "volume_Å3_per_atom": 8.91, "magnetic_order": "none", "covalent_groups_of_non_metals_per_formula_unit": {"CH4N2O": 3, "SO4": 1}, "dimensions_of_bonding": 1, "is_polar": false, "nearest_neighbours_Å": {"N–H": 1.01, "C–O": 1.25, "O–S": 1.48, "Li–O": 1.88}, "neighbours": {"Li": "4 O at 1.88 to 1.95 Å [LiO₄ tetrahedron, angles 101 to 118°]", "C1 and C2": "1 O at 1.25 to 1.26 Å and 2 N at 1.34 to 1.35 Å", "O1": "1 C at 1.25 Å and 2 Li at 1.95 Å", "O2 and O3": "1 S at 1.48 Å and 1 Li at 1.88 to 1.94 Å", "O4": "1 C at 1.26 Å and 1 Li at 1.89 Å", "N1, N2 and N3": "2 H at 1.01 to 1.02 Å (116 to 121° apart) and 1 C at 1.34 to 1.35 Å", "H1 and H6": "1 N at 1.02 Å, facing 1 O at 1.94 to 1.96 Å (N–H···O 158 to 163°)", "H2, H3 and H4": "1 N at 1.01 to 1.02 Å, facing 1 O at 2.03 to 2.13 Å (N–H···O 145 to 170°)", "H5": "1 N at 1.01 Å, facing 1 N at 2.30 Å (N–H···N 178°)", "S": "4 O at 1.48 Å"}, "shortest_distances_of_other_pairs_Å": {"Li–Li": 3.1}, "lowest_mixture_of_other_formulas": [{"formula": "NH4CH2O2N", "space_group": "Ibam", "share_of_atoms": 0.71, "formation_energy_eV_per_atom": -0.731, "structure_is_from": "the Materials Project"}, {"formula": "Li2CO3", "space_group": "C2/c", "share_of_atoms": 0.194, "formation_energy_eV_per_atom": -2.05, "structure_is_from": "the Materials Project"}, {"formula": "N2", "space_group": "P4_2/mnm", "share_of_atoms": 0.065, "formation_energy_eV_per_atom": -0.047, "structure_is_from": "the Materials Project"}, {"formula": "S", "share_of_atoms": 0.032}], "energy_above_that_mixture_meV_per_atom": 2}, "structure": {"cell": {"a": 17.01, "b": 9.178, "c": 7.678, "beta": 112.79}, "sites": [["Li", "8f", 0.0707, 0.1923, 0.1695], ["C", "4e", 0, 0.4586, 0.25], ["C", "8f", 0.2455, 0.3312, 0.2362], ["O", "4e", 0, 0.3219, 0.25], ["O", "8f", 0.0042, 0.1755, 0.9093], ["O", "8f", 0.0771, 0.0121, 0.3059], ["O", "8f", 0.176, 0.2907, 0.243], ["N", "8f", 0.0639, 0.4646, 0.7306], ["N", "8f", 0.1796, 0.209, 0.6285], ["N", "8f", 0.247, 0.4159, 0.0949], ["H", "8f", 0.0522, 0.3593, 0.6865], ["H", "8f", 0.1043, 0.4753, 0.1912], ["H", "8f", 0.1248, 0.1588, 0.617], ["H", "8f", 0.1816, 0.2478, 0.5066], ["H", "8f", 0.1915, 0.433, 0.9839], ["H", "8f", 0.1967, 0.0496, 0.9073], ["S", "4e", 0, 0.9194, 0.25]], "relaxed_in": "r²SCAN+rVV10", "before_relaxation": {"source": "a calculated one from the Materials Project", "space_group": "C2/c", "cell": {"a": 17.348, "b": 9.416, "c": 8.115, "beta": 112.01}, "sites": [["Li", "8f", 0.0687, 0.188, 0.1617], ["C", "4e", 0, 0.4508, 0.25], ["C", "8f", 0.2434, 0.3287, 0.2406], ["O", "4e", 0, 0.3159, 0.25], ["O", "8f", 0.0109, 0.1792, 0.9057], ["O", "8f", 0.0751, 0.0056, 0.2874], ["O", "8f", 0.1767, 0.2795, 0.2484], ["N", "8f", 0.063, 0.4736, 0.7319], ["N", "8f", 0.1824, 0.197, 0.6272], ["N", "8f", 0.243, 0.409, 0.1022], ["H", "8f", 0.0548, 0.3674, 0.703], ["H", "8f", 0.1058, 0.4707, 0.2008], ["H", "8f", 0.1316, 0.1368, 0.6145], ["H", "8f", 0.1843, 0.2411, 0.5142], ["H", "8f", 0.1884, 0.4245, 0.9987], ["H", "8f", 0.2022, 0.0576, 0.9041], ["S", "4e", 0, 0.9139, 0.25]]}}, "notes_on_the_results": {"notes": ["DFT reaches this structure both by itself and after a learned potential has taken the relaxation's first steps. No distortion of lower symmetry was looked for, except any that an order of spins or orbitals brings, so the crystal may be unstable against one.", "Through its 4 O, Li shares corners with 1 Li (Li–O–Li 105°), 2 C and 2 S. Through its 1 O and 2 N, C1 shares corners with 2 Li. Through its 1 O and 2 N, C2 shares a corner with 1 Li. Through its 4 O, S shares corners with 4 Li.", "The strongest bonds, judged by their lengths, form chains, and the shortest contact between those is O–H at 1.94 Å. Between atoms other than H it is O–N at 2.92 Å.", "The relaxed crystal is itself among the listed phases, one from the Materials Project, and the Materials Project or the COD lists a sample in its space group.", "No moments survive from a start with parallel spins.", "The band gap is direct, at Γ."]}, "run_times": {"relaxation_and_ground_state": ["The learned potential PET-MAD, first guess at the structure, which DFT may not use (62 atoms): 33 s on 4 vCPUs (AMD EPYC).", "r²SCAN+rVV10 single point, 2 runs (62 atoms, 24 k-points, spin-polarised): 15 s each on 16 vCPUs (AMD EPYC).", "r²SCAN+rVV10 relaxation, 4 runs (62 atoms): from 18 s (16 k-points, 7 steps) to 35 s (24 k-points, 11 steps) on 16 vCPUs (AMD EPYC), summing to 1.7 min.", "r²SCAN+rVV10 single point with band energies, 3 runs (62 atoms, 24 k-points): from 13 s (bands at 10 k-points) to 27 s (bands at 64 k-points) on 16 vCPUs (AMD EPYC), summing to 55 s.", "Together these used 52 vCPU-minutes."]}}